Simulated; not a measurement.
{"formula": "Na2Ga2GeO6", "space_group": "C2/m", "property": "relaxed structure and formation energy", "method": {"name": "r²SCAN", "program": "dft", "known_error": "On oxides and halides in our tests, it missed measured formation enthalpies by 0.07 eV per atom and volumes by 1% on average. Its competing phases and elements may have used any of our builds. Put on one zero, their energies agreed within 0.13 meV per atom in nine of ten, but about one magnetic run in fifty ended in another state."}, "notes": ["A learned potential took the relaxation's first steps, and DFT finished it. No distortion of lower symmetry was looked for, except any that an order of spins or orbitals brings, so the crystal may be unstable against one.", "The hull is built from a list of measured and predicted phases of these elements, in the same method. Most of those were relaxed by a learned potential and then loosely by DFT, which in a few left the potential's cell as it was.", "A label such as O1 counts that element's sites, in the structure's order.", "The formation energy is relative to bcc Na, α-Ga, diamond Ge and O₂ molecules.", "Our list of phases has no other structure of this formula, so none was compared.", "The gap in r²SCAN is typically 20 to 30% too narrow, by our tests."], "structure": {"cell": {"a": 5.074, "b": 8.725, "c": 5.719, "beta": 107.57}, "sites": [["Na", "4g", 0, 0.1696, 0], ["Ga", "4h", 0, 0.3344, 0.5], ["Ge", "2c", 0, 0, 0.5], ["O", "4i", 0.254, 0, 0.3145], ["O", "8j", 0.222, 0.1626, 0.6887]], "relaxed_in": "r²SCAN", "before_relaxation": {"source": "a calculated one from the Alexandria database", "space_group": "C2/m", "cell": {"a": 5.154, "b": 8.854, "c": 5.821, "beta": 107.57}, "sites": [["Na", "4g", 0, 0.1692, 0], ["Ga", "4h", 0, 0.3343, 0.5], ["Ge", "2c", 0, 0, 0.5], ["O", "4i", 0.2541, 0, 0.315], ["O", "8j", 0.2217, 0.1628, 0.6888]]}}, "values": {"formation_energy_eV_per_atom": -2.004, "energy_above_hull_meV_per_atom": 12, "cohesive_energy_eV_per_atom": 4.62, "band_gap_eV": 4.07, "gap_is_direct": false, "least_direct_gap_eV": 4.36, "density_g_per_cm3": 4.87, "volume_Å3_per_atom": 10.97, "magnetic_order": "none", "dimensions_of_bonding": 3, "is_polar": false, "nearest_neighbours_Å": {"Ge–O": 1.9, "Ga–O": 1.99, "Na–O": 2.38}, "neighbours": {"Na": "6 O (4 at 2.38 and 2 at 2.41 Å)", "Ga": "6 O (4 at 1.99 and 2 at 2.02 Å) [GaO₆ octahedron, angles 81 to 98°]", "Ge": "6 O (2 at 1.90 and 4 at 1.93 Å) [GeO₆ octahedron, angles 85 to 95°]", "O1": "1 Ge at 1.90 Å, 2 Ga at 1.99 Å and 2 Na at 2.38 Å", "O2": "1 Ge at 1.93 Å, 2 Ga at 1.99 and 2.02 Å and 2 Na at 2.38 and 2.41 Å"}, "shortest_distances_of_other_pairs_Å": {"Ga–Ga": 2.89, "Na–Na": 2.9, "Ga–Ge": 2.92, "Na–Ga": 3.2, "Na–Ge": 3.22}, "lowest_mixture_of_other_formulas": [{"formula": "NaGaGeO4", "space_group": "P6_3", "share_of_atoms": 0.636, "formation_energy_eV_per_atom": -1.992, "structure_is_by_analogy": true}, {"formula": "NaGaO2", "space_group": "Pna2_1", "share_of_atoms": 0.364, "formation_energy_eV_per_atom": -2.06, "structure_is_from": "the Materials Project"}], "energy_above_that_mixture_meV_per_atom": 12}, "notes_on_the_results": {"notes": ["Through its 6 O, Na shares edges with 3 Na, 4 Ga and 2 Ge, and corners with 4 Ga and 2 Ge. Through its 6 O, Ga shares edges with 4 Na, 3 Ga and 3 Ge, and corners with 4 Na. Through its 6 O, Ge shares edges with 4 Na and 6 Ga, and corners with 4 Na.", "The relaxed crystal is itself among the listed phases, one from Alexandria.", "No moments survive from a start with parallel spins.", "The band gap is indirect, from the zone-boundary point k = (0, 1, 0) to Γ. The least direct gap lies at Γ. Here k is in the reciprocal axes of the conventional cell."]}, "run_times": {"relaxation_and_ground_state": ["The learned potential PET-MAD, first guess at the structure, which DFT may not use (11 atoms): 19 s on 4 vCPUs (AMD EPYC).", "r²SCAN single point, 2 runs (11 atoms): 18 s (84 k-points, spin-polarised) and 28 s (360 k-points) on 4 vCPUs (Intel Xeon).", "r²SCAN relaxation (11 atoms, 84 k-points, 6 steps): 17 s on 4 vCPUs (Intel Xeon).", "r²SCAN single point with band energies, 2 runs (11 atoms, 84 k-points): 11 s (bands at 20 k-points) and 28 s (bands at 150 k-points) on 4 vCPUs (Intel Xeon).", "Together these used 8.1 vCPU-minutes."]}}